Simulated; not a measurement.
{"formula": "ScAlCr2O6", "space_group": "R3", "property": "relaxed structure and formation energy", "method": {"name": "r²SCAN+U (U = 1 eV on Cr)", "program": "dft", "known_error": "On oxides and halides with a U in our tests, it missed measured formation enthalpies by 0.03 eV per atom and volumes by 1% on average. Its competing phases and elements may have used any of our builds. Put on one zero, their energies agreed within 0.13 meV per atom in nine of ten, but about one magnetic run in fifty ended in another state."}, "notes": ["A learned potential took the relaxation's first steps, and DFT finished it. No distortion of lower symmetry was looked for, except any that an order of spins or orbitals brings, so the crystal may be unstable against one.", "The hull is built from a list of measured and predicted phases of these elements, in the same method. Most of those were relaxed by a learned potential and then loosely by DFT, which in a few left the potential's cell as it was.", "The energies of the metals with a U, and of O₂, F₂ and Cl₂, each have a shift that is fitted to measured formation enthalpies.", "A label such as Cr1 counts that element's sites, in the structure's order.", "The formation energy is relative to hcp Sc (ferromagnetic in r²SCAN, unlike the real metal; the moments lower that metal by about 40 meV per Sc atom), fcc Al, Cr's fitted energy and O₂'s fitted energy.", "Our list of phases has no other structure of this formula, so none was compared.", "In our tests on oxides, the gap in r²SCAN with a U missed measured ones by 0.5 eV on average, and was about as often too wide as too narrow.", "r²SCAN+U can choose the wrong magnetic order, or give one to a crystal that really has none."], "structure": {"cell": {"a": 5.021, "c": 13.595}, "sites": [["Sc", "3a", 0, 0, 0], ["Al", "3a", 0, 0, 0.4916], ["Cr", "3a", 0, 0, 0.2907], ["Cr", "3a", 0, 0, 0.795], ["O", "9b", 0.0152, 0.7173, 0.3938], ["O", "9b", 0.023, 0.3464, 0.5542]], "relaxed_in": "r²SCAN+U (U = 1 eV on Cr)", "before_relaxation": {"source": "a calculated one from the Alexandria database", "space_group": "R3", "cell": {"a": 5.088, "c": 13.785}, "sites": [["Sc", "3a", 0, 0, 0], ["Al", "3a", 0, 0, 0.4917], ["Cr", "3a", 0, 0, 0.2905], ["Cr", "3a", 0, 0, 0.7949], ["O", "9b", 0.0108, 0.715, 0.3944], ["O", "9b", 0.0252, 0.3454, 0.5546]]}}, "values": {"formation_energy_eV_per_atom": -2.981, "energy_above_hull_meV_per_atom": 45, "band_gap_eV": 2.92, "gap_is_direct": false, "least_direct_gap_eV": 2.95, "density_g_per_cm3": 4.56, "volume_Å3_per_atom": 9.9, "magnetic_order": "ferromagnetic", "kind_of_order_is_decided_in_this_method": true, "net_moment_μB_per_formula_unit": 6.0, "dimensions_of_bonding": 3, "is_polar": true, "nearest_neighbours_Å": {"Al–O": 1.89, "Cr–O": 1.97, "Sc–O": 2.02}, "neighbours": {"Sc": "6 O (3 at 2.02 and 3 at 2.20 Å) [ScO₆ octahedron, angles 77 to 105°]", "Al": "6 O (3 at 1.89 and 3 at 1.97 Å) [AlO₆ octahedron, angles 80 to 101°]", "Cr1": "6 O (3 at 2.00 and 3 at 2.02 Å) [CrO₆ octahedron, angles 77 to 99°]", "Cr2": "6 O (3 at 1.97 and 3 at 2.02 Å) [CrO₆ octahedron, angles 82 to 100°]", "O1": "2 Cr at 1.97 and 2.02 Å, 1 Al at 1.97 Å and 1 Sc at 2.02 Å", "O2": "1 Al at 1.89 Å, 2 Cr at 2.00 and 2.02 Å and 1 Sc at 2.20 Å"}, "shortest_distances_of_other_pairs_Å": {"Al–Cr": 2.73, "Sc–Cr": 2.79, "Sc–Al": 3.61, "Cr–Cr": 3.64}, "lowest_mixture_of_other_formulas": [{"formula": "Cr2O3", "space_group": "R-3c", "share_of_atoms": 0.417, "formation_energy_eV_per_atom": -2.375, "structure_is_from": "the Materials Project"}, {"formula": "Sc3CrO6", "space_group": "R-3", "share_of_atoms": 0.333, "formation_energy_eV_per_atom": -3.561, "structure_is_from": "Alexandria"}, {"formula": "Al2O3", "space_group": "R-3c", "share_of_atoms": 0.25, "formation_energy_eV_per_atom": -3.397, "structure_is_from": "the Materials Project"}], "energy_above_that_mixture_meV_per_atom": 45}, "notes_on_the_results": {"notes": ["Through its 6 O, Sc shares a face with 1 Cr, edges with 3 Cr, and corners with 6 Al and 3 Cr. Through its 6 O, Al shares a face with 1 Cr, edges with 3 Cr, and corners with 6 Sc and 3 Cr. Through its 6 O, Cr1 shares a face with 1 Al, edges with 3 Sc, and corners with 3 Al and 6 Cr (Cr–O–Cr 130 to 137°). Through its 6 O, Cr2 shares a face with 1 Sc, edges with 3 Al, and corners with 3 Sc and 6 Cr (Cr–O–Cr 130 to 137°).", "Occupations of the d shells' natural orbitals, out of 1 for each spin, with U = 1 eV on Cr: Cr1, majority 0.98 × 3, 0.32 × 2 and minority 0.23 × 2, 0.09, 0.08 × 2; Cr2, majority 0.98 × 3, 0.32 × 2 and minority 0.23 × 2, 0.09, 0.08 × 2.", "The band gap is indirect, from a point near k = (0.39, 0.27, 0) to the zone-boundary point k = (0, 0.5, 1). Both edges of the gap belong to the majority spin. The least direct gap within one spin lies at the zone-boundary point k = (0, 0.5, 1). Here k is in the reciprocal axes of the conventional cell."]}, "run_times": {"relaxation_and_ground_state": ["The learned potential PET-OMat, first guess at the structure, which DFT may not use (10 atoms): 8 s on 4 vCPUs (Intel Xeon).", "r²SCAN+U single point, 11 runs: from 8 s (10 atoms, 4×4×4 k-mesh, light settings) to 25 s (10 atoms, 432 k-points, spin-polarised) on 4 vCPUs (AMD EPYC), summing to 2.9 min.", "r²SCAN+U single point, 5 runs (spin-polarised): from 9 s (20 atoms, 256 k-points) to 61 s (40 atoms, 128 k-points) on 16 vCPUs (AMD EPYC), summing to 2.3 min.", "r²SCAN+U relaxation, 2 runs (spin-polarised): 10 s (20 atoms, 49 k-points, 5 steps) and 12 s (10 atoms, 98 k-points, 6 steps) on 16 vCPUs.", "r²SCAN+U single point with band energies, 3 runs (10 atoms, 8×8×8 k-mesh, spin-polarised): from 10 s (bands at 38 k-points) to 14 s (bands at 90 k-points) on 16 vCPUs (AMD EPYC), summing to 35 s.", "Together these used 64 vCPU-minutes."]}}